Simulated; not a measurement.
{"formula": "Pd2Pt2Au3", "space_group": "C2/m", "property": "optical response and colour of a metal", "method": {"name": "r²SCAN", "program": "dft", "known_error": "In our tests on 21 metals, its reflectance near 633 nm missed the measured one by 4 percentage points in the median, but by 19 to 28 in copper, TiN and AuAl₂, and in an earlier test by 38 in VN."}, "notes": ["The spectrum is that of independent particles, without local fields or spin–orbit coupling. The free electrons' damping isn't calculated, but taken as 0.1 eV. The transitions between bands are smeared by 0.1 eV, and their lifetimes, which would smooth peaks and dips, are left out.", "A reflectance is a flat surface's at normal incidence, and the colour is that of its mirror reflection in daylight. They and ε are means over polarisations. The film is free-standing and has that mean ε, and the sunlight is AM1.5G. The sphere is far smaller than the wavelength, and a value for a range is a mean over photon energy.", "r²SCAN puts the filled d bands of Au too high, so any transitions from them begin too low, in a true metal by some tenths of an eV.", "The lowest plasmon is taken as the first energy at which ε₁ rises through zero with an ε₂ under 2, or under 5 if that zero is sharp."], "structure": {"cell": {"a": 8.874, "b": 3.971, "c": 6.472, "beta": 99.28}, "sites": [["Pd", "4i", 0.4299, 0, 0.2931], ["Pt", "4i", 0.1429, 0, 0.4341], ["Au", "2a", 0, 0, 0], ["Au", "4i", 0.2861, 0, 0.8533]], "relaxed_in": "r²SCAN", "starting_structure": "a calculated one from the Alexandria database"}, "values": {"unscreened_plasma_energy_of_free_electrons_eV": 4.88, "least_unscreened_plasma_energy_over_polarisations_eV": 4.06, "polarisation_of_plasmon_and_onset": "in the direction in which the crystal conducts best", "lowest_plasmon_eV": null, "interband_onset_eV": null, "reflectance_percent": {"450 nm": 60, "550 nm": 65, "633 nm": 69, "650 nm": 70}, "permittivity_at_633_nm": {"ε1": -14, "ε2": 18}, "interband_ε2": {"0.5 eV": 100, "0.75 eV": 101, "1 eV": 60, "1.25 eV": 40, "1.5 eV": 28, "2 eV": 18, "3 eV": 10, "5 eV": 5.0}, "plasmonic_quality_−ε1/ε2_at_633_nm": 0.73, "colour_CIELAB": {"L*": 85, "a*": 1, "b*": 5, "C*": 5}, "sunlight_absorbed_by_an_opaque_piece_percent": 29, "daylight_through_a_10_nm_film_percent": 24, "width_of_hyperbolic_range_eV": 0.0, "absorption_of_a_small_sphere_in_water_um2_per_um3": {"400 to 700 nm": 17, "700 to 1350 nm": 3.1}, "mean_interband_ε2_from_800_to_2500_nm": 65}, "ground_state": {"method": "r²SCAN", "program": "dft", "energy_above_hull_meV_per_atom": 45, "magnetic_order": "none"}, "notes_on_the_results": {"notes": ["The free electrons' plasma energy is 4.88 eV (5.5 perpendicular to the ab plane, 4.9 along b and 4.1 along a). The plasmon is given for light polarised in the direction in which the crystal conducts best. That polarisation's ε₁ first rises through zero at 5.63 eV, but with an ε₂ of 4.4 that is too damped to count as a plasmon. With such a loss a zero counts only if its width is under a fifth of its energy, and this one's width is 5.54 eV. That polarisation has no plasmon up to 24 eV.", "For light polarised in the direction in which the crystal conducts best, the ε₂ of the transitions between bands is already over 1 at 0.3 eV, the lowest energy that is looked at, so no onset is given.", "At 633 nm, depending on the polarisation, the reflectance runs from 66 to 71%, a contrast of 5 points.", "The absorption of a small sphere of it in water has no strong, clear peak between 0.5 and 5 eV, but rises to 87 μm² per μm³ by 5 eV. The sphere's plasmon needs ε₁ near −3.5 and a small ε₂.", "From 0.41 eV to 0.69 eV, ε₁ is negative for one polarisation and positive for another, and that is the widest of several such stretches. But to count as hyperbolic it has to be larger in size than ε₂ in both, and no such range is 0.05 eV wide. Within that stretch it comes nearest at 0.55 eV, where ε is −87 + 93i at 4° from c and 34 + 130i nearly perpendicular to the bc plane."]}, "run_times": {"this_property": ["r²SCAN single point with independent-particle optics (7 atoms, 576 k-points, 120 bands, k·p interpolation between the k-points): 2.9 min on 4 vCPUs (AMD EPYC)."]}}